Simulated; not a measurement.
{"formula": "DyAgSn", "space_group": "P6_3mc", "property": "band gap", "method": {"name": "HSE06, without phonons or spin–orbit coupling", "program": "our DFT code", "known_error": "In our tests HSE06 closed several narrow gaps, of up to 0.3 eV, and an optical one of 0.75 eV. A zero can also be false where the real crystal has a lower symmetry."}, "notes": ["The remaining notes are on the crystal's structure and ground state.", "Dy is calculated as trivalent, with its 4f electrons held in the core, so their moment and levels are left out. Its PAW file is pslibrary's, regenerated with an added f projector that was set by agreement with VASP.", "The ground state's values with spin–orbit coupling are our DFT code's without it, plus the changes that VASP finds in r²SCAN, since our DFT code can't add it with our PAW files that hold 4f electrons in the core."], "caution": "The crystal's structure or ground state is in some doubt; see the notes after the results.", "values": {"band_gap_eV": 0.0}, "structure": {"cell": {"a": 4.695, "c": 7.413}, "sites": [["Dy", "2a", 0, 0, 0], ["Ag", "2b", "1/3", "2/3", 0.1829], ["Sn", "2b", "1/3", "2/3", 0.7798]], "relaxed_in": "r²SCAN", "starting_structure": "a calculated one from the Materials Project"}, "ground_state": {"method": "r²SCAN", "program": "our DFT code", "energy_above_hull_meV_per_atom": 0, "band_gap_eV": 0.0, "band_gap_with_spin_orbit_eV": 0.0, "magnetic_order_without_4f_moments": "none"}, "notes_on_the_results": {"notes": ["The remaining notes are on the crystal's structure and ground state.", "Learned potentials relaxed some other structures of this formula and put them higher, and DFT didn't calculate them, so one may still be lower."]}, "run_times": {"this_property": ["Our DFT code, HSE06 single point with band energies (6 atoms, 144 k-points, bands at 1 k-point): 33 s on 16 vCPUs (AMD EPYC)."]}}